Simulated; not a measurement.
{"formula": "Sr3Al2P4", "space_group": "C2/c", "property": "point defect", "of": {"defect": "Co on Al's site"}, "method": {"name": "HSE06 supercell at one k-point, with the atoms held where r²SCAN left them after a search in PBEsol, and corrected for its size", "program": "VASP 6.6.1, with our DFT code for the band gap and the permittivities, and pydefect 0.10.1 for the correction", "known_error": "Twelve levels of V to Ni in five semiconductors, none an oxide or halide, lay 0.2 eV too near the valence band on average and up to 0.75."}, "notes": ["Charges from +4 to −4 were calculated, in a supercell of 54 atoms whose images lie 10.2 Å apart. There, at one mean-value k-point, away from Γ, VASP relaxed 48 defect structures with PBEsol, and then, with r²SCAN, the best at each charge that the defect held. A relaxation stops, often at its first step in the second functional, once it is predicted to gain under 4 meV more in the first or 8 meV in the second, and that gain is counted. One that runs out of steps may have up to 50 meV left. The size correction (after Kumagai and Oba) uses a static permittivity of 13.3 to 17.2 by axis.", "An electron that might trap itself beside it wasn't sought. Only the nearest neighbours are listed, so longer bonds may be left out.", "The remaining notes are on the crystal's structure and ground state.", "The gap in r²SCAN is typically 20 to 30% too narrow, by our tests."], "caution": "Some of these results are doubtful; see the notes after them.", "values": {"host_band_gap_eV": 1.98, "stable_charges": [0, -1, -2], "transition_levels": [{"charges": "0/-1", "above_valence_band_eV": 0.27, "below_conduction_band_eV": 1.7}, {"charges": "-1/-2", "above_valence_band_eV": 1.76, "below_conduction_band_eV": 0.21}]}, "structure": {"cell": {"a": 13.199, "b": 10.184, "c": 6.682, "beta": 91.21}, "sites": [["Sr", "4e", 0, 0.0983, 0.25], ["Sr", "8f", 0.1226, 0.3692, 0.5427], ["Al", "8f", 0.2051, 0.1231, 0.9197], ["P", "8f", 0.1186, 0.3225, 0.0237], ["P", "8f", 0.1608, 0.0789, 0.5789]], "relaxed_in": "r²SCAN", "starting_structure": "a calculated one from the Materials Project"}, "ground_state": {"method": "r²SCAN", "program": "our DFT code", "energy_above_hull_meV_per_atom": 0, "magnetic_order": "none"}, "notes_on_the_results": {"notes": ["VASP then ran HSE06 on six of the defect's structures and on the perfect cell, with the atoms held. Those are the states that were stable in r²SCAN or might become so, with any other spin that lay lowest in PBEsol but that neither of the two could hold, and the hybrid hasn't tested any other charge. The valence-band top is the perfect cell's highest level, moved by r²SCAN's step from its k-point to the true top, and the gap of 2.0 eV is HSE06's by our DFT code.", "As the Fermi level rises through the gap, the defect's charge goes from 0 to −1, then −2. (0/−1) lies 0.27 eV above the valence-band top and 1.70 eV below the conduction-band bottom. (−1/−2) lies 1.76 eV above the valence-band top and 0.21 eV below the conduction-band bottom. No positive state was found to be stable in the gap (though the crossing (+1/0) lies only 0.14 eV inside the valence band).", "Counting from the valence-band top, the study from r²SCAN's energies, in the same gap, has (+1/0) at 0.25 eV; (0/−1) at 0.56 eV; (−1/−2) at 1.70 eV.", "At a charge of 0, with two unpaired electrons and 88% of the atoms' spin on one Co, it has 4 P at 2.29 to 2.43 Å, where Al had 4 P at 2.38 to 2.44 Å. At a charge of −1, with three unpaired electrons and 93% of the atoms' spin on one Co, it has 4 P at 2.35 to 2.48 Å, where Al had 4 P at 2.38 to 2.44 Å. At a charge of −2, with two unpaired electrons and 98% of the atoms' spin on one Co, it has 4 P at 2.40 to 2.54 Å and 1 Al at 2.84 Å, where Al had 4 P at 2.38 to 2.44 Å and 1 Al at 3.03 Å.", "Where Co has a partly filled d or f shell, its levels are less sure, since its structures and spins come from semilocal functionals, and a hybrid too can misplace such a shell. That near the conduction-band bottom, and at so high a charge, (−1/−2) may not lie in the gap at all, given the error of the correction for the cell's size.", "In r²SCAN another spin lay about as low at a charge of +1 and 0. The hybrid may not have been run with that spin, so such a charge may be more stable than it seems here.", "The remaining notes are on the crystal's structure and ground state.", "Learned potentials relaxed some other structures of this formula and put them higher, and DFT didn't calculate them, so one may still be lower."]}, "run_times": {"this_property": ["Our DFT code, r²SCAN single point (18 atoms, 24 k-points): 9 s on 4 vCPUs (AMD EPYC).", "Our DFT code, HSE06 single point (18 atoms, 36 k-points): 84 s on 32 vCPUs (AMD EPYC).", "Our DFT code, r²SCAN single point with band energies (18 atoms, 50 k-points, bands at 4 k-points): 13 s on 4 vCPUs (AMD EPYC).", "Our DFT code, r²SCAN DFPT Γ-point phonons, permittivity and Born charges with their ground state (18 atoms, 32 k-points, further k-points of its own for the field's response): 81 s on 16 vCPUs (AMD EPYC).", "pydefect, finite-size charge corrections, 63 runs: 2 to 3 s each on 4 vCPUs (AMD EPYC), summing to 2.7 min.", "Its runs, timed or not, include those on the perfect crystal, and the semilocal search for the defect's structures."]}}